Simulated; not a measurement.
{"formula": "C11H10N2O3", "space_group": "P-1", "property": "orbital make-up of the electronic states", "method": {"name": "r²SCAN+rVV10, with Löwdin's projections of the states", "program": "our DFT code", "known_error": "In our tests on 61 crystals, our DFT code and VASP agreed within 0.05 eV on a centre and 1 point on a share nine times in ten, but another choice of orbitals often changes a share by 10 to 60% of itself, and typically moves a centre by 0.1 eV, or by 0.3 for an early metal's d and 0.7 for a metal's p."}, "notes": ["Our DFT code projects the states on free atoms' orbitals, made orthogonal by Löwdin's method, and our own script averages over energy, so counts and shares are approximate.", "A shell's centre is the mean energy of the middle 80% of its filled states, over all its element's atoms, and its marks are the means around their 10% and 90% points. Its count includes its share of the bonds, so a formally empty shell has one too.", "What a shell has below the lowest energy that is counted, as in the 2s bands of N, O and F, is left out, so its count can be short.", "Energies are from the valence-band top, and states are counted down to −12 eV. A shell may have gaps between its marks, so its centre is a mean and needn't be a level. Weight in a distant band can pull a mark far out, and the centre too.", "The shares of the highest filled and the lowest empty state are means over any states that are degenerate with them. Those within 0.3 eV can differ, since a flatter band nearby can outweigh that state.", "The rest of the states lies in shells that aren't named, such as most elements' outer s, or in no orbital, as between the atoms.", "The remaining notes are on the crystal's structure and ground state.", "In a crystal of molecules, the gap in r²SCAN+rVV10 was typically 35 to 45% narrower than by G₀W₀ in our tests."], "values": {"filled_shells": {"C 2p": {"electrons_per_atom": 2.7, "centre_eV": -4.72, "lower_mark_eV": -8.9, "upper_mark_eV": -1.0}, "H 1s": {"electrons_per_atom": 0.7, "centre_eV": -5.1, "lower_mark_eV": -8.9, "upper_mark_eV": -2.9}, "O 2p": {"electrons_per_atom": 4.4, "centre_eV": -3.34, "lower_mark_eV": -7.9, "upper_mark_eV": -0.6}, "N 2p": {"electrons_per_atom": 2.6, "centre_eV": -5.09, "lower_mark_eV": -8.1, "upper_mark_eV": -1.4}}, "shares_within_0.3_eV_of_the_valence_band_top_percent": {"O 2p": 46, "C 2p": 41, "N 2p": 7, "H 1s": 2, "the rest": 4}, "shares_within_0.3_eV_of_the_conduction_band_bottom_percent": {"O 2p": 41, "C 2p": 29, "N 2p": 27, "the rest": 3}, "shares_of_the_highest_filled_state_percent": {"C 2p": 49, "O 2p": 40, "N 2p": 6, "H 1s": 1, "the rest": 4}, "shares_of_the_lowest_empty_state_percent": {"O 2p": 43, "C 2p": 27, "N 2p": 27, "the rest": 3}}, "structure": {"cell": {"a": 6.661, "b": 6.912, "c": 11.808, "alpha": 75.03, "beta": 75.14, "gamma": 67.34}, "sites": [["C", "2i", 0.0816, 0.0935, 0.1909], ["C", "2i", 0.1126, 0.7096, 0.7954], ["C", "2i", 0.1628, 0.617, 0.6868], ["C", "2i", 0.1756, 0.7485, 0.5745], ["C", "2i", 0.1997, 0.4009, 0.6924], ["C", "2i", 0.1997, 0.5811, 0.9062], ["C", "2i", 0.2052, 0.7018, 0.9939], ["C", "2i", 0.2293, 0.6674, 0.4708], ["C", "2i", 0.2552, 0.318, 0.5895], ["C", "2i", 0.2705, 0.4516, 0.4798], ["C", "2i", 0.3214, 0.0101, 0.1582], ["H", "2i", 0.0388, 0.8039, 0.0266], ["H", "2i", 0.1469, 0.9159, 0.568], ["H", "2i", 0.1865, 0.297, 0.7773], ["H", "2i", 0.2421, 0.768, 0.3844], ["H", "2i", 0.2764, 0.5888, 0.0684], ["H", "2i", 0.2882, 0.1506, 0.5945], ["H", "2i", 0.3023, 0.806, 0.9508], ["H", "2i", 0.3675, 0.091, 0.0682], ["H", "2i", 0.3816, 0.8379, 0.1638], ["H", "2i", 0.3937, 0.0525, 0.2176], ["O", "2i", 0.2633, 0.3866, 0.9255], ["O", "2i", 0.3473, 0.4786, 0.2753], ["O", "2i", 0.3661, 0.1695, 0.3842], ["N", "2i", 0.0918, 0.9493, 0.773], ["N", "2i", 0.3313, 0.3613, 0.3727]], "relaxed_in": "r²SCAN+rVV10", "starting_structure": "a measured one from the Crystallography Open Database"}, "ground_state": {"method": "r²SCAN+rVV10", "program": "our DFT code", "energy_above_hull_meV_per_atom": 397, "magnetic_order": "none"}, "notes_on_the_results": {"notes": ["The remaining notes are on the crystal's structure and ground state.", "Its volume ends 6% smaller than in the measured structure from which it began. The calculation leaves out thermal and zero-point expansion."]}, "run_times": {"this_property": ["Our DFT code, r²SCAN+rVV10 single point with density of states (52 atoms, 48 k-points, 405-point k-mesh for the density of states): 2.8 min on 16 vCPUs (Intel Xeon)."]}}